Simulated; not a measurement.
{"formula": "Rh2CuSn", "space_group": "Fm-3m", "property": "relaxed structure and ground state", "method": {"name": "OFR2", "program": "VASP 6.6.1", "in_general": "The crystal is relaxed with density functional theory in VASP, a plane-wave PAW code, using OFR2, a meta-GGA functional that takes the density's Laplacian in place of the orbitals' kinetic energy, with spin. DFT starts from a learned potential's guess (PET-MAD or PET-OMat) where that lies near the starting structure, and from the starting structure too where the guess goes far. A few collinear magnetic orders are tried wherever a moment survives, and the relaxation keeps the starting symmetry unless such an order lowers it. All this is at 0 K, for perfectly ordered crystals, without zero-point energy, spin–orbit coupling, a Hubbard U or long-range dispersion forces. VASP gives the energies, forces and stresses, and our own optimiser moves the atoms and the cell, with the stress corrected for the finite cutoff. In our tests 14 of 17 magnets with up to four atoms gave a result, for 4 to 38 core-hours each, and most larger ones hadn't after three hours on 16 CPUs. Its stress missed its energy's slope by enough to move the volumes of elemental H, Mn and Fe by 4 to 5%, and its forces on Zr were noisy by up to 0.08 eV/Å. Two elements that it doesn't take here converged in it to energies that seem too low by over 0.1 eV per atom, and a compound could do the same.", "caveats": ["In our tests this functional took one or more elements, which it isn't run on, to energies that seem too low by over 0.1 eV per atom. A compound could do the same."]}, "values": {"volume_Å3_per_atom": 14.4, "density_g_per_cm3": 11.19, "formation_energy_eV_per_atom": -0.326, "band_gap_eV": 0.0, "magnetic_order": "none"}, "structure": {"cell": {"a": 6.131}, "sites": [["Rh", "8c", 0.25, 0.25, 0.25], ["Cu", "4a", 0, 0, 0], ["Sn", "4b", 0.5, 0.5, 0.5]], "relaxed_in": "OFR2", "starting_structure": "a measured one from the Crystallography Open Database", "before_relaxation": {"space_group": "Fm-3m", "cell": {"a": 6.146}, "sites": [["Rh", "8c", 0.25, 0.25, 0.25], ["Cu", "4a", 0, 0, 0], ["Sn", "4b", 0.5, 0.5, 0.5]]}}, "measured": ["Measured at an unlisted temperature: a = 6.146 Å (Suits, Solid State Communications 18, 423, 1976; COD 1525353). The relaxed volume is 0.7% smaller."], "notes_on_the_results": {"notes": ["Relaxed Rh₂CuSn: space group Fm-3m, 4 atoms in the primitive cell, 14.40 Å³ per atom, 11.19 g/cm³", "Neighbours: Rh has 4 Cu at 2.65 Å, 4 Sn at 2.65 Å and 6 Rh at 3.07 Å. Cu has 8 Rh at 2.65 Å and 6 Sn at 3.07 Å. Sn has 8 Rh at 2.65 Å and 6 Cu at 3.07 Å.", "Formation energy: −0.326 eV per atom, from fcc Rh (space group Fm-3m), fcc Cu (space group Fm-3m) and grey Sn (space group Fd-3m).", "Magnetism: no moments. No lower state came from starting with parallel spins.", "Band gap (OFR2): none, so it is a metal. The density of states at the Fermi level, averaged over about 0.1 eV, is 0.41 per eV per atom."]}, "run_times": {"this_calculation": ["VASP, OFR2 single point, 3 runs (4 atoms, light settings): from 35 s (432 k-points) to 95 s (5×5×5 k-mesh, spin-polarised) on 4 vCPUs (AMD EPYC), summing to 3.0 min.", "The learned potential PET-OMat, finite-difference Hessian to precondition DFT's relaxation, 2 runs (4 atoms): 8 to 12 s each on 4 vCPUs.", "VASP, OFR2 relaxation (4 atoms, 7×7×7 k-mesh, 3 steps): 2.4 min on 4 vCPUs (AMD EPYC).", "VASP, OFR2 relaxation (4 atoms, 12×12×12 k-mesh, 3 steps): 98 s on 16 vCPUs (Intel Xeon).", "VASP, OFR2 single point with band energies (4 atoms, 9×9×9 k-mesh, bands at 72 k-points): 1.8 min on 4 vCPUs (AMD EPYC).", "Together these used 56 vCPU-minutes."]}}